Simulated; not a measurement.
{"formula": "Sr3Ca12Y", "space_group": "P4/mmm", "property": "orbital make-up of the electronic states", "method": {"name": "r²SCAN, with Löwdin's projections of the states", "program": "our DFT code", "known_error": "In our tests on 61 crystals, our DFT code and VASP agreed within 0.05 eV on a centre and 1 point on a share nine times in ten, but another choice of orbitals often changes a share by 10 to 60% of itself, and typically moves a centre by 0.1 eV, or by 0.3 for an early metal's d and 0.7 for a metal's p."}, "notes": ["Our DFT code projects the states on free atoms' orbitals, made orthogonal by Löwdin's method, and our own script averages over energy, so counts and shares are approximate.", "A shell's centre is the mean energy of the middle 80% of its filled states, over all its element's atoms, and its marks are the means around their 10% and 90% points. Its count includes its share of the bonds, so a formally empty shell has one too.", "Energies are from the Fermi level, and states are counted down to −17 eV. A shell may have gaps between its marks, so its centre is a mean and needn't be a level. Weight in a distant band can pull a mark far out, and the centre too.", "Densities of states are of both spins, and are converged to about 5%, except beside narrow peaks and in dips. Those at the Fermi level are averaged over about 0.1 eV, so beside a steep edge they take in its tail.", "The rest of the states lies in shells that aren't named, such as most elements' outer s, or in no orbital, as between the atoms. Most metals' empty p shells aren't projected on, so their neighbours' counts and shares take in part of that weight.", "The empty d shells of Sr and Ca are projected on for the shares, and not for the counts.", "The d shells of Sr, Ca and Y are wide enough to take in part of the neighbours' states, so their weight in the filled states and at the Fermi level can be too high.", "The remaining notes are on the crystal's structure and ground state.", "r²SCAN can give a metal moments that are too large, or that the real one lacks, and can choose the wrong order."], "structure": {"cell": {"a": 5.668, "c": 22.262}, "sites": [["Sr", "1a", 0, 0, 0], ["Sr", "2g", 0, 0, 0.2598], ["Ca", "1c", 0.5, 0.5, 0], ["Ca", "1d", 0.5, 0.5, 0.5], ["Ca", "2h", 0.5, 0.5, 0.2577], ["Ca", "4i", 0, 0.5, 0.1295], ["Ca", "4i", 0, 0.5, 0.387], ["Y", "1b", 0, 0, 0.5]], "relaxed_in": "r²SCAN", "starting_structure": "a calculated one from the Alexandria database"}, "values": {"filled_shells": {"Y 4d": {"electrons_per_atom": 2.4, "centre_eV": -0.63, "lower_mark_eV": -1.5, "upper_mark_eV": -0.1}}, "states_at_the_fermi_level_per_eV_per_atom": 1.04, "mean_states_per_eV_per_atom_in_ranges_from_the_fermi_level": {"−1.5 to 0 eV": 0.84, "−0.3 to 0 eV": 1.12, "0 to 0.3 eV": 1.04, "0 to 1.5 eV": 1.57}, "shares_at_the_fermi_level_percent": {"Ca 3d": 46, "Sr 4d": 20, "Y 4d": 8, "the rest": 26}, "states_at_the_fermi_level_per_eV_per_atom_of_its_element": {"Sr 4d": 1.1, "Ca 3d": 0.64, "Y 4d": 1.38}}, "ground_state": {"method": "r²SCAN", "program": "our DFT code", "energy_above_hull_meV_per_atom": 40, "magnetic_order": "antiferromagnetic"}, "notes_on_the_results": {"notes": ["Within 1.5 eV of the Fermi level the density of states, per eV and atom and averaged over about 0.1 eV, is highest (2.18) at +0.90 eV. Within 1.5 eV of the Fermi level it is lowest (0.59) at the lower end of that range."]}, "run_times": {"this_property": ["Our DFT code, r²SCAN single point with density of states, with its SCF unconverged, 2 runs (32 atoms, 5×5×5 k-mesh, 9×9×9 k-mesh for the density of states, spin-polarised): 7.2 to 7.5 min each on 16 vCPUs (AMD EPYC).", "Our DFT code, r²SCAN single point with density of states, 2 runs (32 atoms, 5×5×5 k-mesh, 9×9×9 k-mesh for the density of states, spin-polarised): 14 to 15 min each on 32 vCPUs (AMD EPYC).", "Together these used 20 vCPU-hours.", "Of these, the runs added for the analysis of the shells (methods run: r²SCAN) used 10 vCPU-hours.", "Of these, the runs added for the analysis of the Fermi level (methods run: r²SCAN) used 9.4 vCPU-hours.", "A calculation may also rest on runs that weren't added for it."]}}